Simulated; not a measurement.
{"property": "core-level binding energies and their shifts (XPS)", "surface": "Si₀.₅Ge₀.₅(100), with OH on each dimer's Si and H on its Ge, on alternate sides of the row", "species": "MoO2Cl2 (dichlorodioxomolybdenum), after a reaction on the surface. It is split into Cl2MoO (bonded to the surface's Ge and H) and O (bonded to the surface's Ge and Si). Within the adsorbate 1 Mo–O bond opened. Within the slab 1 Ge–Si bond opened.", "structure_from": "r²SCAN+rVV10 in our DFT code relaxed it, after a search with a learned potential. That search was for the whole adsorbate and met this product on the way, so other products may lie lower, and the barrier to it wasn't calculated. In that functional it lies at -1.19 eV from the clean slab and the free adsorbate.", "series": ["Core levels of the products of the adsorption of compounds of Mo on Si₀.₅Ge₀.₅(100), with OH on each dimer's Si and H on its Ge, on alternate sides of the row, changing the ligands", "Core levels of the products of the adsorption of MoO2Cl2 on the hydroxylated (100) faces of Si and Ge, changing the share of Ge", "Core levels of the products of the adsorption of MoO2Cl2 on Si₀.₅Ge₀.₅(100), changing how the surface is ended"], "slab": "The slab was cut from the bulk crystal, with 7 atomic layers and an H-capped back. The lowest 2 layers and their H are held. The best arrangements from annealing with the learned potential PET-MAD-S were at most 0.01 eV lower in DFT. Here its cell has 28 Si, 28 Ge, 24 H, 6 O, Mo and 2 Cl in all, on 1.22 nm², which makes 0.82 of the added species per nm². The alloy is one random arrangement, with each layer half Ge and every dimer Si–Ge, whereas Ge gathers at a real face.", "definition": "A binding energy is the energy that takes one electron out of that atom's core shell, with the other electrons relaxed and the nuclei held, as in the main line of an X-ray photoelectron spectrum (XPS). It counts from the clean face's vacuum level, with the substrate's own lines held where they are on the clean face, as spectra are aligned in practice. A measured spectrum counts from the sample's Fermi level, and so lies several eV lower, so it's the distances between the lines here, the substrate's included, that compare with one. A shift is this line less the other, so that a positive one is a higher binding energy. Its initial-state part is the change in the depth of the shell's Kohn–Sham level without a hole, and its final-state part is the rest, which is negative where the hole is better screened. Satellites, multiplets and vibrations are left out.", "method": "Plane-wave PAW DFT in VASP 6.6.1, in r²SCAN, HSE06 and PBEsol, all on that one structure, with a cutoff of 450 eV, real-space projectors, Gaussian smearing of 0.05 eV, a shifted 2×2 mesh, and the Coulomb kernel cut off across the vacuum. The PAW files are Si_GW, Ge_d, H, O, Mo_sv and Cl_GW. Each energy is the difference of two self-consistent total energies, with and without the hole (ΔSCF). The hole is spherical and has no spin, and the rest of the core is frozen. The runs have no spin. The electron leaves the slab. Our own classical correction turns the thin slab, with a hole in every cell, into a thick solid with one hole. It treats the hole as a charge in a layered dielectric (after Komsa and Pasquarello, Phys. Rev. Lett. 110, 095505, 2013), whose permittivity is the slab's own answer to a field in r²SCAN. With a hole the bands' fillings are held, with few or no empty bands, so VASP's warnings of too few bands and of their order are expected. The energy is minimised until a step gains under 3 meV, or for at most 16 steps (twice, if those still gain over 30), in PBEsol from the ground state's orbitals, and then in each other functional from the last one's. That aims at the state which grows out of the ground state, though where the hole pulls an empty level down, electrons can drift into it. Ge's 3d shell is in the valence, so a hole in its 3p shell stands in for one in 3d. HSE06 took one point of that mesh, plus r²SCAN's change from there to the whole mesh. Charges are Bader's, from critic2, and count the hole's own. They're only a rough guide to a shift, since a hole makes its atom's basin swell, and the border between two atoms of one element moves easily. So a species' gain of Bader electrons overstates what the hole draws from the slab, most of all where its atom is bonded to the surface. A bond here is a distance within about 0.4 Å of the sum of two covalent radii.", "scale": "", "known_errors": "Our lab check was on bare and ended faces of Si, Ge, diamond and SiC, small organic molecules on Si and Ge, and bare III–V faces. r²SCAN missed 31 measured shifts between two lines of one element in one sample by 0.12 eV on average, or 25% of their mean size (HSE06 by 0.12 eV and PBEsol by 0.14 eV), and by 0.6 at most, and had the right sign in 24 of the 25 of 0.2 eV or more. It missed 6 distances between lines of unlike elements by 0.17 eV on average, or 0.06% (HSE06 by 0.16 eV and PBEsol by 0.24 eV), and by 0.3 at most. In a change of those from one species or surface to another it missed by 0.23 eV, or 25% of the changes' mean size. That met our own marks. It had no case like this one, with such a species on this sort of substrate, so these values' errors may be larger. A transition metal's own line in a compound is less sure: r²SCAN missed 6 measured shifts of Ti, Cr, Fe and Co between gases by 0.45 eV on average, or 18% (HSE06 by 0.30 eV). The scale of Mo is set in a metallic crystal, and carries over to other materials less well. On such scales r²SCAN's binding energies of gases were off from measurements by -0.1 to +0.1 eV for Sn, -1.2 to -0.3 eV for Ti, -1.1 to -0.3 eV for Cr, +0.3 to +0.4 eV for Fe and +0.2 to +0.9 eV for Co (at most 0.3%), and no other element was tested. A distance between such a line and another element's has that error too, and shifts between like compounds should be surer. On the molecules by which we chose the PAW files, r²SCAN's shifts differed on average from those of all-electron PySCF, whose whole core relaxes, by 0.17 eV for Mo (3%; 4 molecules; 0.04 eV in the final-state part alone), 0.03 eV for O (2%; 8 molecules; 0.05 eV in the final-state part alone), 0.09 eV for Cl (3%; 7 molecules; 0.03 eV in the final-state part alone), 0.04 eV for Ge (1%; 5 molecules; 0.10 eV in the final-state part alone) and 0.18 eV for Si (7%; 6 molecules; 0.11 eV in the final-state part alone). In tests on a few insulators and semiconductors, a line moved by 0.03 eV on average and 0.16 at most with the holes twice as far apart, at the same coverage (21 holes, in PBEsol); by 0.03 eV on average and 0.10 at most with a thicker slab (9 holes, in PBEsol); by 0.01 eV on average and 0.08 at most with a finer k-mesh (15 holes, in PBEsol); by 0.03 eV on average and 0.13 at most with a cutoff of 600 eV and exact projectors (9 holes, in r²SCAN). Between our thin slabs of one compound, the distance of the substrate's own lines from each other varies by up to about 0.4 eV (0.7 in SrTiO₃). No shift of a surface species from a free molecule was checked against measurements, and such a one also has the error of the face's vacuum level. The lines are for this coverage, and include the field of the species in the other cells. In three PBEsol tests outside metals, a quarter of the coverage moved a line by 0.14 to 0.37 eV, or 14 to 27% of the species' change to the vacuum level. A line also depends on its structure: bonds 0.02 Å shorter moved one molecule's Hf 4f by 0.22 eV.", "substrate": {"about": "Its own lines are of a hole on one atom near the clean slab's middle, which is only 6 Å under its outermost atoms, moved by their initial-state shifts to the mean of that element's atoms there.", "binding_energy_eV": {"Si 2p3/2": {"r²SCAN": 103.64, "HSE06": 103.74, "PBEsol": 103.76}, "Ge 3d5/2": {"r²SCAN": 33.32, "HSE06": 33.42, "PBEsol": 33.37}}, "standard_deviation_of_those_atoms'_levels_in_r²SCAN_eV": {"Si": 0.15, "Ge": 0.1}, "electronic_permittivity_in_the_slab's_middle_in_r²SCAN": 12.6, "change_of_the_vacuum_level_from_the_clean_face's_in_r²SCAN_eV": 1.24}, "lines": [{"line": "Mo 3d5/2", "atom": "Mo1", "which_is": "Mo in Cl2HMoO2, bonded to 2 O, H and 2 Cl, and to Ge of the surface", "atoms_like_it_with_itself": 1, "bond_lengths_ang": {"O": [1.66, 2.2], "H": [1.73], "Cl": [2.37, 2.4], "surface Ge": [2.63]}, "height_over_the_clean_face's_outermost_heavy_atom_ang": 0.4, "doubt": "Its energy was slow to settle, probably as electrons drifted into a level that the hole pulls down. So every functional's value may include some or all of that transfer, and a measured line may be split, or lie higher. ", "binding_energy_eV": {"r²SCAN": 234.53, "HSE06": 234.97, "PBEsol": 234.2}, "shifts": [{"from": "free MoO2Cl2's Mo bonded to 2 O and 2 Cl", "eV": {"r²SCAN": -5.08, "HSE06": -5.3, "PBEsol": -4.94}, "initial-state_part_in_r²SCAN_eV": -2.36, "final-state_part_in_r²SCAN_eV": -2.72}], "in_r²SCAN": {"bader_charge_without_and_with_the_hole_e": [1.88, 1.59], "species'_gain_of_bader_electrons_with_the_hole": 0.63, "correction_for_the_hole's_images_already_included_eV": 2.54}}, {"line": "O 1s", "atom": "O2", "which_is": "O in Cl2HMoO2, bonded to Mo, and to Si and Ge of the surface", "atoms_like_it_with_itself": 1, "bond_lengths_ang": {"Mo": [2.2], "surface Si": [1.68], "surface Ge": [1.93]}, "height_over_the_clean_face's_outermost_heavy_atom_ang": -1.3, "binding_energy_eV": {"r²SCAN": 535.71, "HSE06": 535.69, "PBEsol": 535.8}, "shifts": [{"from": "free MoO2Cl2's O bonded to Mo", "eV": {"r²SCAN": -2.68, "HSE06": -2.75, "PBEsol": -2.67}, "initial-state_part_in_r²SCAN_eV": -0.98, "final-state_part_in_r²SCAN_eV": -1.7}], "in_r²SCAN": {"bader_charge_without_and_with_the_hole_e": [-1.45, -0.91], "species'_gain_of_bader_electrons_with_the_hole": 0.35, "correction_for_the_hole's_images_already_included_eV": 2.43}}, {"line": "Cl 2p3/2", "atom": "Cl3", "which_is": "Cl in Cl2HMoO2, bonded to Mo", "atoms_like_it_with_itself": 2, "bond_lengths_ang": {"Mo": [2.37]}, "hydrogen_bonds": ["accepted from O, 2.37 Å from the H"], "height_over_the_clean_face's_outermost_heavy_atom_ang": 0.9, "binding_energy_eV": {"r²SCAN": 202.49, "HSE06": 202.43, "PBEsol": 202.58}, "shifts": [{"from": "free MoO2Cl2's Cl bonded to Mo", "eV": {"r²SCAN": -4.05, "HSE06": -4.16, "PBEsol": -3.98}, "initial-state_part_in_r²SCAN_eV": -2.26, "final-state_part_in_r²SCAN_eV": -1.79}], "in_r²SCAN": {"bader_charge_without_and_with_the_hole_e": [-0.59, 0.05], "species'_gain_of_bader_electrons_with_the_hole": 0.33, "range_of_the_like_atoms'_initial-state_shifts_from_this_one_eV": [0.0, 0.06], "correction_for_the_hole's_images_already_included_eV": 2.74}}, {"line": "O 1s", "atom": "O4", "which_is": "O in Cl2HMoO2, bonded to Mo", "atoms_like_it_with_itself": 1, "bond_lengths_ang": {"Mo": [1.66]}, "hydrogen_bonds": ["accepted from O, 2.17 Å from the H"], "height_over_the_clean_face's_outermost_heavy_atom_ang": 1.2, "doubt": "Its energy was slow to settle, probably as electrons drifted into a level that the hole pulls down. So every functional's value may include some or all of that transfer, and a measured line may be split, or lie higher. ", "binding_energy_eV": {"r²SCAN": 535.61, "HSE06": 535.58, "PBEsol": 535.71}, "shifts": [{"from": "free MoO2Cl2's O bonded to Mo", "eV": {"r²SCAN": -2.78, "HSE06": -2.86, "PBEsol": -2.76}, "initial-state_part_in_r²SCAN_eV": -0.63, "final-state_part_in_r²SCAN_eV": -2.15}], "in_r²SCAN": {"bader_charge_without_and_with_the_hole_e": [-0.78, -0.53], "species'_gain_of_bader_electrons_with_the_hole": 0.5, "correction_for_the_hole's_images_already_included_eV": 2.62}}, {"line": "Ge 3d5/2", "atom": "Ge5", "which_is": "surface Ge bonded to 2 Si and Ge, and to O of the species", "atoms_like_it_with_itself": 1, "bond_lengths_ang": {"Si": [2.4, 2.42], "Ge": [2.42], "species O": [1.93]}, "height_over_the_clean_face's_outermost_heavy_atom_ang": -3.0, "binding_energy_eV": {"r²SCAN": 34.07, "HSE06": 34.24, "PBEsol": 34.05}, "shifts": [{"from": "the substrate's own line", "eV": {"r²SCAN": 0.76, "HSE06": 0.81, "PBEsol": 0.68}, "initial-state_part_in_r²SCAN_eV": 0.63, "final-state_part_in_r²SCAN_eV": 0.13}], "in_r²SCAN": {"bader_charge_without_and_with_the_hole_e": [0.2, -0.15], "correction_for_the_hole's_images_already_included_eV": 2.34}}, {"line": "Si 2p3/2", "atom": "Si6", "which_is": "surface Si bonded to O and 2 Ge, and to O of the species", "atoms_like_it_with_itself": 1, "bond_lengths_ang": {"O": [1.62], "Ge": [2.41, 2.43], "species O": [1.68]}, "height_over_the_clean_face's_outermost_heavy_atom_ang": -1.1, "binding_energy_eV": {"r²SCAN": 105.2, "HSE06": 105.26, "PBEsol": 105.17}, "shifts": [{"from": "the substrate's own line", "eV": {"r²SCAN": 1.57, "HSE06": 1.53, "PBEsol": 1.4}, "initial-state_part_in_r²SCAN_eV": 0.85, "final-state_part_in_r²SCAN_eV": 0.72}], "in_r²SCAN": {"bader_charge_without_and_with_the_hole_e": [1.86, 1.4], "correction_for_the_hole's_images_already_included_eV": 2.41}}, {"line": "Ge 3d5/2", "atom": "Ge7", "which_is": "surface Ge bonded to H, 2 Ge and Si, and to Mo of the species", "atoms_like_it_with_itself": 1, "bond_lengths_ang": {"H": [1.79], "Ge": [2.4, 2.42], "Si": [2.45], "species Mo": [2.63]}, "height_over_the_clean_face's_outermost_heavy_atom_ang": -1.7, "binding_energy_eV": {"r²SCAN": 33.45, "HSE06": 33.61, "PBEsol": 33.49}, "shifts": [{"from": "the substrate's own line", "eV": {"r²SCAN": 0.13, "HSE06": 0.19, "PBEsol": 0.12}, "initial-state_part_in_r²SCAN_eV": 0.07, "final-state_part_in_r²SCAN_eV": 0.06}], "in_r²SCAN": {"bader_charge_without_and_with_the_hole_e": [-0.04, -0.42], "correction_for_the_hole's_images_already_included_eV": 2.4}}], "agreement_of_the_functionals": {"shifts_whose_sign_they_agree_on": 7, "shifts_whose_sign_they_disagree_on": 0, "their_mean_span": "0.15 eV, or 6% of the shifts' mean size"}, "clean_face's_top_atoms'_binding_energies_in_r²SCAN_eV": ["O bonded to H and Si, 0.0 Å deep: 536.54", "Si bonded to O and 3 Ge, 1.5 Å deep: 104.56", "Ge bonded to H, 2 Ge and Si, 1.5 Å deep: 33.49", "Si bonded to O, Si and 2 Ge, 1.6 Å deep: 104.53", "Si bonded to O, 2 Si and Ge, 1.6 Å deep: 104.51", "Ge bonded to H, 2 Si and Ge, 1.6 Å deep: 33.48", "Ge bonded to H and 3 Si, 1.6 Å deep: 33.52", "Ge bonded to Si and 3 Ge, 2.7 Å deep: 33.27"], "structure": {"about": "In Å, with z along the outward normal. The atoms with lines are numbered, and the rest of the species and the slab's nearest atoms follow.", "cell_ang": [[11.067, 0.0, 0.0], [0.0, 11.067, 0.0], [0.0, 0.0, 23.0]], "atoms": ["Mo1 0.00 0.00 0.00", "O2 0.82 1.16 -1.68", "Cl3 2.31 -0.10 0.52", "O4 -0.84 1.17 0.82", "Ge5 0.26 0.41 -3.36", "Si6 1.33 2.75 -1.51", "Ge7 -1.60 -0.39 -2.04", "H -1.40 -0.96 -0.36", "Cl -0.05 -2.09 1.16", "O 1.81 2.99 0.02", "H -2.81 1.88 0.24", "H 1.52 -3.22 0.08", "H 2.31 2.27 0.44", "Si -0.93 2.01 -4.70", "Ge -2.50 -2.32 -3.17", "Ge 3.05 3.31 -3.10", "Si 1.94 -0.91 -4.49", "Ge -0.51 4.30 -1.85", "Si -3.20 1.46 -1.94", "H 4.74 -1.15 -0.41", "H -3.25 -3.30 0.14", "O -3.55 1.81 -0.38", "O 2.17 -3.84 -0.29", "H -1.05 4.78 -0.50", "Ge -3.72 -0.84 -4.68"]}, "run_times": ["the ground state of a slab in VASP, in PBEsol and then r²SCAN, with its answer to a field (89 atoms): 743 s on 16 vCPUs (Intel Xeon).", "the ground state of a slab in VASP, in PBEsol and then r²SCAN and then HSE06 (89 atoms): 1,513 s on 16 vCPUs (AMD EPYC).", "a core hole of a slab in VASP, in PBEsol and then r²SCAN, 7 runs (89 atoms): 415 to 548 s each on 16 vCPUs (AMD EPYC, Intel Xeon).", "a core hole of a slab in VASP, in PBEsol and then r²SCAN and then HSE06, 7 runs (89 atoms): 742 to 1,588 s each on 16 vCPUs (AMD EPYC, Intel Xeon)."]}